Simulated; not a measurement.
{"formula": "HfCo2Zn", "space_group": "Fm-3m", "property": "orbital make-up of the electronic states", "method": {"name": "r²SCAN, with Löwdin's projections of the states", "program": "our DFT code", "known_error": "In our tests on 61 crystals, our DFT code and VASP agreed within 0.05 eV on a centre and 1 point on a share nine times in ten, but another choice of orbitals often changes a share by 10 to 60% of itself, and typically moves a centre by 0.1 eV, or by 0.3 for an early metal's d and 0.7 for a metal's p."}, "notes": ["Our DFT code projects the states on free atoms' orbitals, made orthogonal by Löwdin's method, and our own script averages over energy, so counts and shares are approximate.", "A shell's centre is the mean energy of the middle 80% of its filled states, over all its element's atoms, and its marks are the means around their 10% and 90% points. Its count includes its share of the bonds, so a formally empty shell has one too.", "In our tests against measurement (in arXiv:1505.05245 and arXiv:2007.11150), r²SCAN put the d states of Zn and Cd 1.6 to 3.2 eV too high.", "Energies are from the Fermi level, and states are counted down to −12 eV, or −17 for Hf 5d and Zn 3d. A shell may have gaps between its marks, so its centre is a mean and needn't be a level. Weight in a distant band can pull a mark far out, and the centre too.", "Densities of states are of both spins, and are converged to about 5%, except beside narrow peaks and in dips. Those at the Fermi level are averaged over about 0.1 eV, so beside a steep edge they take in its tail.", "The rest of the states lies in shells that aren't named, such as most elements' outer s, or in no orbital, as between the atoms. Most metals' empty p shells aren't projected on, so their neighbours' counts and shares take in part of that weight.", "These states are calculated without spin–orbit coupling, which would split Hf 5d.", "The remaining notes are on the crystal's structure and ground state.", "r²SCAN can give a metal moments that are too large, or that the real one lacks, and can choose the wrong order."], "caution": "The crystal's structure or ground state is in some doubt; see the notes after the results.", "values": {"filled_shells": {"Hf 5d": {"electrons_per_atom": 3.5, "centre_eV": -2.32, "lower_mark_eV": -5.3, "upper_mark_eV": -0.6}, "Co 3d": {"electrons_per_atom": 7.9, "centre_eV": -1.69, "lower_mark_eV": -3.2, "upper_mark_eV": -0.6}, "Zn 3d": {"electrons_per_atom": 9.9, "centre_eV": -6.88, "lower_mark_eV": -7.0, "upper_mark_eV": -6.6}}, "states_at_the_fermi_level_per_eV_per_atom": 0.43, "mean_states_per_eV_per_atom_in_ranges_from_the_fermi_level": {"−1.5 to 0 eV": 1.59, "−0.3 to 0 eV": 0.6, "0 to 0.3 eV": 0.31, "0 to 1.5 eV": 0.35}, "shares_at_the_fermi_level_percent": {"Co 3d": 49, "Hf 5d": 22, "Zn 3d": 1, "the rest": 28}, "states_at_the_fermi_level_per_eV_per_atom_of_its_element": {"Hf 5d": 0.38, "Co 3d": 0.41, "Zn 3d": 0.018}}, "structure": {"cell": {"a": 6.009}, "sites": [["Hf", "4a", 0, 0, 0], ["Co", "8c", 0.25, 0.25, 0.25], ["Zn", "4b", 0.5, 0.5, 0.5]], "relaxed_in": "r²SCAN", "starting_structure": "a calculated one from the Open Quantum Materials Database"}, "ground_state": {"method": "r²SCAN", "program": "our DFT code", "energy_above_hull_meV_per_atom": 0, "magnetic_order": "antiferromagnetic"}, "notes_on_the_results": {"notes": ["Within 1.5 eV of the Fermi level the density of states, per eV and atom and averaged over about 0.1 eV, is highest (2.65) at −1.00 eV. It stays above half of that from −1.43 to −0.53 eV. Within 1.5 eV of the Fermi level it is lowest (0.25) at +0.75 eV.", "The remaining notes are on the crystal's structure and ground state.", "In its magnetic order, a distortion strains the crystal by up to 2.1%, which is averaged out in the structure that is given."]}, "run_times": {"this_property": ["Our DFT code, r²SCAN single point with density of states (8 atoms, 384 k-points, 2,475-point k-mesh for the density of states, spin-polarised): 42 s on 16 vCPUs (AMD EPYC)."]}}